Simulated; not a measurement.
{"material": "amorphous Ta₂O₅ on InSb", "family": "amorphous insulators on silicon, germanium and other cubic channels", "design": {"channel": "InSb", "host": "Ta", "guest": null, "share": 0.1, "nitrogen": 0}, "what": "one periodic stack of amorphous Ta₂O₅ and InSb(001), with two interfaces", "formula": "In48Ta48O132Sb40", "method": "A stack is periodic, with two abrupt interfaces on InSb(001), and has no native oxide, interlayer, hydrogen or fixed charge. Both of the channel's faces end in In. The insulator has just enough extra anions to take the electrons of the faces' cut bonds. The insulator was melted and quenched between the faces by the learned potential PET-MAD, with every mass set to 25 u, under restraints that keep the channel whole, its back bonds free of anions, the anions apart and the film unpolarised. Then r²SCAN relaxed it for up to about eight steps at one k-point, with the channel's inner planes held, and lined up the two sides by the potentials at their atoms. The insulator's edges are medians over 6 cells of the glass alone, which PET-MAD quenched and r²SCAN relaxed. They are from PBE0 with 1/ε∞ of exact exchange, in one snapshot of PET-MAD's zero-point and 300 K vibrations. The channel's edges are HSE06's at r²SCAN's lattice, with the valence edge raised as spin–orbit coupling raises r²SCAN's. The code is our DFT code, but for the channel's lattice and spin–orbit shift and the glass's ε∞, which are VASP's.", "check_against_measurements": {"summary": "This method failed its check, against internal photoemission from one group on 12 channels and photoemission from seven groups on silicon. Between channels, a change in the insulator's conduction edge over the channel's valence edge was 0.68 eV off (root mean square), where 0.5 was allowed and predicting no change gives 0.70. A change of insulator was 0.69 eV off for electrons, against 0.64, and 0.87 for holes, against 0.92. Without silica, both were about twice as far off as predicting no change. Against internal photoemission, the conduction edges of insulators other than silica lay 0.5 eV too low on silicon, on average, and 0.5 eV too high on germanium. Barriers for holes were 0.7 eV too high on average, and Al₂O₃'s and HfO₂'s on silicon 0.9 to 2.3 eV too high. Nine of the alloy channels weren't compared, SiGe among them. The channel's gap, which the barrier for electrons subtracts, is unchecked, as are the density, the permittivity and the bonds.", "properties": {}}, "caveats": ["The potential feels no long-range field, and it sets where the ions near the interface end up, and so the interface's dipole. Melting eight pairs again in r²SCAN moved their mean barriers by up to 0.7 eV, and the standard errors leave that out.", "A stack has a gap if r²SCAN gives it over 0.3 eV at its one k-point. The others are averaged in, and the mean is unsound if they are the majority.", "By our own rule, a cell is partly crystallised if its cations' strongest Bragg peak is over half a perfect crystal's. Glassy ones have 0.15 to 0.4 of it, and some lie between.", "The hybrid's gaps of these glasses can miss those of real films by about 2 eV either way. Silica's is 9.9 eV against a measured 8.9 (Afanas'ev and Stesmans, 2000)."], "caution": "Some of these results are doubtful; see the notes after them.", "this_stack": {"electron_barrier_ev": 2.14, "hole_barrier_ev": 3.523, "r2scan_gap_at_one_k_point_ev": 1.011}, "mean_of_all_stacks": {"electron_barrier_ev": 2.352, "hole_barrier_ev": 3.311, "percent_with_a_gap": 100.0}, "partly_crystallised": false, "strongest_bragg_peak_of_the_cations": 0.202, "mean_atom_of_the_channel_faces": {"bonds_to_insulator_anions": 2.688, "bonds_to_insulator_cations": 0.25, "bonds_along_the_face": 0.0, "share_with_under_four_bonds": 0.0}, "largest_force_left_ev_angstrom": 0.157, "quench_ps": 13.8, "structure_from_learned_potential": {"lattice_angstrom": [[13.113, 0.0, 0.0], [0.0, 13.113, 0.0], [0.0, 0.0, 35.862]], "sites_fractional": [["In", 0.9954, 0.9347, 0.4691], ["In", 0.2448, 0.284, 0.4602], ["In", 0.959, 0.4607, 0.4531], ["In", 0.2637, 0.7514, 0.4543], ["In", 0.504, 0.9787, 0.4761], ["In", 0.7534, 0.2379, 0.4327], ["In", 0.5431, 0.5006, 0.4679], ["In", 0.7071, 0.7486, 0.4508], ["Sb", 0.1225, 0.3873, 0.4077], ["Sb", 0.3709, 0.1214, 0.4252], ["Sb", 0.1231, 0.8676, 0.4121], ["Sb", 0.3994, 0.625, 0.4117], ["Sb", 0.6061, 0.3739, 0.4067], ["Sb", 0.9013, 0.1033, 0.4085], ["Sb", 0.6088, 0.8952, 0.4085], ["Sb", 0.8631, 0.6286, 0.4158], ["In", 0.0004, 0.2504, 0.365], ["In", 0.2526, 0.0064, 0.3696], ["In", 0.9941, 0.7436, 0.3666], ["In", 0.2609, 0.515, 0.3669], ["In", 0.4817, 0.2344, 0.3672], ["In", 0.7538, 0.0026, 0.3654], ["In", 0.5033, 0.7541, 0.3644], ["In", 0.7476, 0.5009, 0.3664], ["Sb", 0.125, 0.125, 0.3199], ["Sb", 0.375, 0.375, 0.3199], ["Sb", 0.125, 0.625, 0.3199], ["Sb", 0.375, 0.875, 0.3199], ["Sb", 0.625, 0.125, 0.3199], ["Sb", 0.875, 0.375, 0.3199], ["Sb", 0.625, 0.625, 0.3199], ["Sb", 0.875, 0.875, 0.3199], ["In", 0.0, 0.0, 0.2742], ["In", 0.25, 0.25, 0.2742], ["In", 0.0, 0.5, 0.2742], ["In", 0.25, 0.75, 0.2742], ["In", 0.5, 0.0, 0.2742], ["In", 0.75, 0.25, 0.2742], ["In", 0.5, 0.5, 0.2742], ["In", 0.75, 0.75, 0.2742], ["Sb", 0.125, 0.375, 0.2285], ["Sb", 0.375, 0.125, 0.2285], ["Sb", 0.125, 0.875, 0.2285], ["Sb", 0.375, 0.625, 0.2285], ["Sb", 0.625, 0.375, 0.2285], ["Sb", 0.875, 0.125, 0.2285], ["Sb", 0.625, 0.875, 0.2285], ["Sb", 0.875, 0.625, 0.2285], ["In", 0.0, 0.25, 0.1828], ["In", 0.25, 0.0, 0.1828], ["In", 0.0, 0.75, 0.1828], ["In", 0.25, 0.5, 0.1828], ["In", 0.5, 0.25, 0.1828], ["In", 0.75, 0.0, 0.1828], ["In", 0.5, 0.75, 0.1828], ["In", 0.75, 0.5, 0.1828], ["Sb", 0.125, 0.125, 0.1371], ["Sb", 0.375, 0.375, 0.1371], ["Sb", 0.125, 0.625, 0.1371], ["Sb", 0.375, 0.875, 0.1371], ["Sb", 0.625, 0.125, 0.1371], ["Sb", 0.875, 0.375, 0.1371], ["Sb", 0.625, 0.625, 0.1371], ["Sb", 0.875, 0.875, 0.1371], ["In", 0.9914, 0.0072, 0.0925], ["In", 0.2524, 0.2497, 0.0915], ["In", 0.9986, 0.5023, 0.0945], ["In", 0.2522, 0.7501, 0.0913], ["In", 0.5007, 0.0016, 0.0909], ["In", 0.748, 0.2515, 0.0908], ["In", 0.4958, 0.5063, 0.0931], ["In", 0.7372, 0.7592, 0.0909], ["Sb", 0.1117, 0.3708, 0.0504], ["Sb", 0.3714, 0.1223, 0.0454], ["Sb", 0.1229, 0.8845, 0.051], ["Sb", 0.3576, 0.6086, 0.0477], ["Sb", 0.6167, 0.3791, 0.0503], ["Sb", 0.8583, 0.1156, 0.045], ["Sb", 0.603, 0.8674, 0.0408], ["Sb", 0.8695, 0.6248, 0.0522], ["In", 0.0168, 0.2174, 0.0072], ["In", 0.2149, 0.0257, 0.9995], ["In", 0.9784, 0.7628, 0.0105], ["In", 0.1964, 0.5113, 0.0021], ["In", 0.4733, 0.2766, 0.0064], ["In", 0.7492, 0.9707, 0.995], ["In", 0.4427, 0.7451, 0.9978], ["In", 0.7488, 0.4977, 0.008], ["O", 0.8058, 0.4653, 0.6482], ["O", 0.1321, 0.4791, 0.5165], ["Ta", 0.2372, 0.4492, 0.6974], ["O", 0.2029, 0.871, 0.8582], ["Ta", 0.6806, 0.7095, 0.9474], ["O", 0.0119, 0.6947, 0.9547], ["O", 0.9286, 0.3738, 0.8983], ["O", 0.4954, 0.8176, 0.4893], ["O", 0.87, 0.0869, 0.7075], ["O", 0.395, 0.4008, 0.9852], ["O", 0.6213, 0.253, 0.799], ["O", 0.4386, 0.9888, 0.6212], ["O", 0.3194, 0.4174, 0.8813], ["Ta", 0.7161, 0.8369, 0.5516], ["O", 0.0313, 0.4854, 0.9505], ["O", 0.895, 0.151, 0.522], ["O", 0.8227, 0.4889, 0.9513], ["O", 0.3842, 0.7352, 0.8902], ["Ta", 0.9864, 0.963, 0.9483], ["O", 0.1258, 0.4141, 0.5867], ["O", 0.9598, 0.2822, 0.6233], ["O", 0.5565, 0.0156, 0.8107], ["Ta", 0.7248, 0.3813, 0.6809], ["O", 0.7311, 0.2222, 0.4957], ["Ta", 0.9313, 0.5876, 0.935], ["O", 0.4569, 0.9847, 0.7052], ["O", 0.0671, 0.1962, 0.6982], ["Ta", 0.4957, 0.6365, 0.9016], ["O", 0.1781, 0.1956, 0.9922], ["O", 0.3779, 0.9711, 0.7785], ["O", 0.9847, 0.1578, 0.8429], ["Ta", 0.5151, 0.7023, 0.5175], ["O", 0.1563, 0.4599, 0.741], ["Ta", 0.6673, 0.3339, 0.8408], ["O", 0.5106, 0.1402, 0.7494], ["Ta", 0.0395, 0.1585, 0.522], ["Ta", 0.302, 0.7058, 0.6667], ["O", 0.5865, 0.8939, 0.8868], ["Ta", 0.1977, 0.2237, 0.6787], ["O", 0.2752, 0.0951, 0.6773], ["Ta", 0.9661, 0.6454, 0.7872], ["O", 0.3897, 0.9639, 0.8519], ["Ta", 0.8324, 0.8659, 0.814], ["O", 0.8181, 0.3415, 0.9977], ["O", 0.9787, 0.2807, 0.9555], ["O", 0.1152, 0.2309, 0.4875], ["Ta", 0.0177, 0.4608, 0.5489], ["Ta", 0.7782, 0.3561, 0.5094], ["O", 0.9776, 0.8025, 0.5027], ["O", 0.1859, 0.9082, 0.7725], ["O", 0.607, 0.2702, 0.8809], ["O", 0.6764, 0.0487, 0.948], ["O", 0.4329, 0.6555, 0.6721], ["O", 0.6413, 0.641, 0.9026], ["O", 0.1059, 0.7824, 0.5701], ["O", 0.7542, 0.2424, 0.93], ["O", 0.4237, 0.7656, 0.5573], ["O", 0.9336, 0.5683, 0.8844], ["O", 0.1758, 0.3735, 0.8102], ["O", 0.2709, 0.5469, 0.9523], ["Ta", 0.1752, 0.7453, 0.9596], ["O", 0.9763, 0.9434, 0.8289], ["O", 0.28, 0.7435, 0.723], ["Ta", 0.7827, 0.5253, 0.7704], ["O", 0.5955, 0.6618, 0.7187], ["O", 0.9905, 0.6141, 0.5445], ["O", 0.6664, 0.4343, 0.5025], ["O", 0.5903, 0.8901, 0.5747], ["O", 0.5567, 0.2268, 0.9615], ["O", 0.8379, 0.3565, 0.4581], ["O", 0.6811, 0.0506, 0.7456], ["O", 0.0668, 0.5456, 0.8093], ["O", 0.4903, 0.6875, 0.7867], ["Ta", 0.2122, 0.773, 0.7657], ["O", 0.195, 0.3671, 0.9499], ["O", 0.7315, 0.822, 0.5021], ["O", 0.3585, 0.4926, 0.8092], ["O", 0.7836, 0.3435, 0.5633], ["Ta", 0.0551, 0.0356, 0.8507], ["O", 0.1021, 0.8707, 0.9593], ["O", 0.3053, 0.8611, 0.6679], ["O", 0.746, 0.4304, 0.8742], ["O", 0.8465, 0.7857, 0.5706], ["O", 0.4953, 0.6068, 0.8512], ["O", 0.9495, 0.112, 0.7719], ["O", 0.8582, 0.3077, 0.6987], ["Ta", 0.6205, 0.1695, 0.9222], ["O", 0.9282, 0.4716, 0.5911], ["O", 0.2572, 0.0626, 0.9448], ["O", 0.4342, 0.5775, 0.508], ["O", 0.3175, 0.3951, 0.4933], ["Ta", 0.8457, 0.3377, 0.9476], ["O", 0.5207, 0.7223, 0.9477], ["Ta", 0.3671, 0.9861, 0.6665], ["O", 0.189, 0.0529, 0.8284], ["O", 0.7949, 0.2448, 0.8396], ["O", 0.9624, 0.3649, 0.8246], ["Ta", 0.2405, 0.4662, 0.8428], ["O", 0.8648, 0.5718, 0.8205], ["O", 0.1553, 0.3747, 0.6655], ["O", 0.1232, 0.4449, 0.8786], ["O", 0.7989, 0.2091, 0.7641], ["O", 0.8198, 0.6834, 0.94], ["O", 0.5678, 0.8641, 0.7519], ["Ta", 0.4933, 0.5375, 0.8031], ["O", 0.6407, 0.0456, 0.4898], ["O", 0.0886, 0.7046, 0.7637], ["O", 0.942, 0.4946, 0.7607], ["O", 0.6694, 0.6349, 0.9904], ["O", 0.7763, 0.4119, 0.8049], ["O", 0.7927, 0.8718, 0.8664], ["Ta", 0.0734, 0.3699, 0.9175], ["O", 0.2785, 0.3003, 0.7104], ["O", 0.2307, 0.5977, 0.468], ["O", 0.1782, 0.7101, 0.9082], ["Ta", 0.507, 0.5463, 0.7006], ["Ta", 0.2551, 0.762, 0.5609], ["O", 0.9013, 0.8893, 0.9848], ["Ta", 0.3413, 0.4267, 0.938], ["Ta", 0.2599, 0.7384, 0.8666], ["O", 0.3517, 0.2681, 0.9328], ["O", 0.5983, 0.4652, 0.6749], ["O", 0.5012, 0.5019, 0.7504], ["Ta", 0.9787, 0.7509, 0.5492], ["O", 0.7029, 0.8544, 0.9475], ["Ta", 0.2786, 0.9441, 0.8182], ["Ta", 0.0609, 0.4242, 0.7795], ["O", 0.4591, 0.514, 0.9225], ["O", 0.7944, 0.0102, 0.8087], ["O", 0.2738, 0.712, 0.6171], ["O", 0.0263, 0.0676, 0.9771], ["O", 0.8663, 0.8952, 0.7587], ["Ta", 0.8276, 0.0295, 0.757], ["O", 0.6068, 0.6455, 0.4776], ["O", 0.1955, 0.2236, 0.6262], ["Ta", 0.934, 0.2089, 0.7212], ["Ta", 0.2701, 0.5259, 0.5085], ["O", 0.0524, 0.0011, 0.9008], ["Ta", 0.6442, 0.1959, 0.7524], ["O", 0.9079, 0.448, 0.5118], ["O", 0.9364, 0.7591, 0.816], ["O", 0.717, 0.7922, 0.7975], ["O", 0.6464, 0.2811, 0.712], ["O", 0.4402, 0.9933, 0.5309], ["O", 0.6763, 0.0633, 0.877], ["Ta", 0.2295, 0.2016, 0.9418], ["O", 0.7625, 0.9811, 0.5502], ["O", 0.23, 0.6121, 0.846], ["Ta", 0.843, 0.366, 0.6111], ["O", 0.1491, 0.6672, 0.0026], ["O", 0.0075, 0.3096, 0.549], ["O", 0.2219, 0.588, 0.6794], ["O", 0.2525, 0.7921, 0.5103], ["O", 0.2988, 0.8919, 0.5802], ["Ta", 0.509, 0.9961, 0.7596], ["Ta", 0.4442, 0.9138, 0.5721], ["O", 0.7465, 0.4649, 0.7263], ["Ta", 0.8727, 0.4566, 0.8535], ["O", 0.3819, 0.4703, 0.693], ["O", 0.0636, 0.0262, 0.5074], ["O", 0.567, 0.4311, 0.8256], ["O", 0.1037, 0.1569, 0.5692], ["O", 0.9927, 0.2938, 0.7634], ["Ta", 0.7724, 0.0671, 0.508], ["Ta", 0.9038, 0.2309, 0.8072], ["O", 0.3032, 0.7926, 0.9715], ["O", 0.6276, 0.7111, 0.55], ["O", 0.8456, 0.9867, 0.4761], ["O", 0.296, 0.7767, 0.8095], ["O", 0.6605, 0.5913, 0.7866], ["Ta", 0.5282, 0.0041, 0.8628], ["O", 0.4986, 0.1031, 0.8989], ["O", 0.849, 0.6561, 0.7563], ["Ta", 0.6095, 0.7296, 0.7651], ["O", 0.1276, 0.2312, 0.9054], ["Ta", 0.0857, 0.2821, 0.5971], ["Ta", 0.7278, 0.9492, 0.9039], ["O", 0.7361, 0.2921, 0.6386], ["O", 0.2667, 0.6148, 0.551], ["O", 0.8587, 0.9917, 0.9242]]}, "structure_after_r2scan": {"lattice_angstrom": [[13.113, 0.0, 0.0], [0.0, 13.113, 0.0], [0.0, 0.0, 35.862]], "sites_fractional": [["In", 0.0183, 0.938, 0.471], ["In", 0.2483, 0.2762, 0.4595], ["In", 0.9737, 0.4547, 0.4516], ["In", 0.2791, 0.7459, 0.4543], ["In", 0.5253, 0.9711, 0.4744], ["In", 0.7625, 0.2347, 0.4326], ["In", 0.5531, 0.4865, 0.4665], ["In", 0.7205, 0.7387, 0.4481], ["Sb", 0.1323, 0.3835, 0.4062], ["Sb", 0.3757, 0.1155, 0.426], ["Sb", 0.1341, 0.8618, 0.4126], ["Sb", 0.4129, 0.6226, 0.411], ["Sb", 0.612, 0.3646, 0.4058], ["Sb", 0.9115, 0.1048, 0.4082], ["Sb", 0.6226, 0.8916, 0.4078], ["Sb", 0.8746, 0.6213, 0.4143], ["In", 0.0028, 0.2532, 0.3639], ["In", 0.2546, 0.0062, 0.3698], ["In", 0.9976, 0.7459, 0.3664], ["In", 0.2657, 0.5193, 0.3667], ["In", 0.479, 0.2313, 0.3671], ["In", 0.7611, 0.0092, 0.3648], ["In", 0.507, 0.7581, 0.3634], ["In", 0.7491, 0.5, 0.3662], ["Sb", 0.125, 0.125, 0.3199], ["Sb", 0.375, 0.375, 0.3199], ["Sb", 0.125, 0.625, 0.3199], ["Sb", 0.375, 0.875, 0.3199], ["Sb", 0.625, 0.125, 0.3199], ["Sb", 0.875, 0.375, 0.3199], ["Sb", 0.625, 0.625, 0.3199], ["Sb", 0.875, 0.875, 0.3199], ["In", 0.0, 0.0, 0.2742], ["In", 0.25, 0.25, 0.2742], ["In", 0.0, 0.5, 0.2742], ["In", 0.25, 0.75, 0.2742], ["In", 0.5, 0.0, 0.2742], ["In", 0.75, 0.25, 0.2742], ["In", 0.5, 0.5, 0.2742], ["In", 0.75, 0.75, 0.2742], ["Sb", 0.125, 0.375, 0.2285], ["Sb", 0.375, 0.125, 0.2285], ["Sb", 0.125, 0.875, 0.2285], ["Sb", 0.375, 0.625, 0.2285], ["Sb", 0.625, 0.375, 0.2285], ["Sb", 0.875, 0.125, 0.2285], ["Sb", 0.625, 0.875, 0.2285], ["Sb", 0.875, 0.625, 0.2285], ["In", 0.0, 0.25, 0.1828], ["In", 0.25, 0.0, 0.1828], ["In", 0.0, 0.75, 0.1828], ["In", 0.25, 0.5, 0.1828], ["In", 0.5, 0.25, 0.1828], ["In", 0.75, 0.0, 0.1828], ["In", 0.5, 0.75, 0.1828], ["In", 0.75, 0.5, 0.1828], ["Sb", 0.125, 0.125, 0.1371], ["Sb", 0.375, 0.375, 0.1371], ["Sb", 0.125, 0.625, 0.1371], ["Sb", 0.375, 0.875, 0.1371], ["Sb", 0.625, 0.125, 0.1371], ["Sb", 0.875, 0.375, 0.1371], ["Sb", 0.625, 0.625, 0.1371], ["Sb", 0.875, 0.875, 0.1371], ["In", 0.9982, 0.0007, 0.0925], ["In", 0.2501, 0.2505, 0.0909], ["In", 0.0024, 0.497, 0.0934], ["In", 0.2516, 0.7513, 0.0926], ["In", 0.5024, 0.001, 0.0895], ["In", 0.752, 0.2454, 0.0885], ["In", 0.5106, 0.491, 0.093], ["In", 0.741, 0.7543, 0.0898], ["Sb", 0.1118, 0.3656, 0.0467], ["Sb", 0.3735, 0.126, 0.0435], ["Sb", 0.1257, 0.8767, 0.049], ["Sb", 0.3848, 0.6241, 0.0521], ["Sb", 0.6131, 0.3624, 0.0429], ["Sb", 0.8656, 0.1027, 0.0428], ["Sb", 0.6109, 0.8682, 0.0384], ["Sb", 0.8722, 0.6183, 0.0496], ["In", 0.0234, 0.2007, 0.0044], ["In", 0.2234, 0.0182, 0.9998], ["In", 0.9983, 0.7416, 0.0069], ["In", 0.2397, 0.51, 0.0155], ["In", 0.4596, 0.2747, 0.9942], ["In", 0.7694, 0.9524, 0.992], ["In", 0.4598, 0.747, 0.9948], ["In", 0.75, 0.489, 0.0068], ["O", 0.8435, 0.4385, 0.6468], ["O", 0.147, 0.4647, 0.5104], ["Ta", 0.264, 0.4054, 0.6885], ["O", 0.2053, 0.8611, 0.8467], ["Ta", 0.6857, 0.6965, 0.9427], ["O", 0.0252, 0.6457, 0.9521], ["O", 0.933, 0.3272, 0.8897], ["O", 0.5216, 0.8074, 0.489], ["O", 0.8888, 0.043, 0.7039], ["O", 0.3683, 0.4132, 0.9872], ["O", 0.6469, 0.2335, 0.7895], ["O", 0.4766, 0.971, 0.6166], ["O", 0.308, 0.4251, 0.8813], ["Ta", 0.7409, 0.8196, 0.5485], ["O", 0.9955, 0.4308, 0.9454], ["O", 0.9108, 0.1427, 0.5282], ["O", 0.8107, 0.4715, 0.9501], ["O", 0.3916, 0.7263, 0.8833], ["Ta", 0.0104, 0.9355, 0.9458], ["O", 0.1587, 0.4053, 0.5782], ["O", 0.0016, 0.2818, 0.6294], ["O", 0.5824, 0.989, 0.8076], ["Ta", 0.7629, 0.3446, 0.6745], ["O", 0.7533, 0.2158, 0.4954], ["Ta", 0.9258, 0.5609, 0.9314], ["O", 0.5161, 0.9532, 0.6997], ["O", 0.0896, 0.1387, 0.6956], ["Ta", 0.4959, 0.6264, 0.8984], ["O", 0.1855, 0.1924, 0.9886], ["O", 0.4082, 0.9522, 0.7704], ["O", 0.0136, 0.1116, 0.8383], ["Ta", 0.5368, 0.6881, 0.5149], ["O", 0.1774, 0.401, 0.7317], ["Ta", 0.6851, 0.305, 0.8343], ["O", 0.5414, 0.1099, 0.7441], ["Ta", 0.0545, 0.1627, 0.5261], ["Ta", 0.3365, 0.6642, 0.6633], ["O", 0.607, 0.8692, 0.8833], ["Ta", 0.2254, 0.1444, 0.6785], ["O", 0.3086, 0.0256, 0.6781], ["Ta", 0.0005, 0.6127, 0.7848], ["O", 0.4096, 0.943, 0.8453], ["Ta", 0.8558, 0.8269, 0.8133], ["O", 0.8422, 0.3238, 0.999], ["O", 0.9847, 0.241, 0.9498], ["O", 0.1119, 0.2447, 0.49], ["Ta", 0.0392, 0.4531, 0.5469], ["Ta", 0.7913, 0.3528, 0.5076], ["O", 0.0057, 0.8052, 0.5044], ["O", 0.216, 0.8868, 0.7615], ["O", 0.6274, 0.2362, 0.8735], ["O", 0.7006, 0.0332, 0.944], ["O", 0.4618, 0.5995, 0.6649], ["O", 0.641, 0.624, 0.8991], ["O", 0.1276, 0.7657, 0.5717], ["O", 0.7601, 0.2379, 0.9305], ["O", 0.4428, 0.7472, 0.5546], ["O", 0.9332, 0.5302, 0.8815], ["O", 0.1968, 0.3378, 0.8079], ["O", 0.2483, 0.5545, 0.9519], ["Ta", 0.1909, 0.7016, 0.958], ["O", 1.0, 0.9039, 0.8255], ["O", 0.3048, 0.7126, 0.7167], ["Ta", 0.823, 0.4887, 0.7639], ["O", 0.6078, 0.6249, 0.7158], ["O", 0.0145, 0.6033, 0.5375], ["O", 0.6759, 0.4261, 0.5013], ["O", 0.6112, 0.871, 0.5696], ["O", 0.5629, 0.2079, 0.9563], ["O", 0.8435, 0.3608, 0.4553], ["O", 0.7056, 0.0131, 0.7431], ["O", 0.1073, 0.5039, 0.8025], ["O", 0.5181, 0.6467, 0.7867], ["Ta", 0.2415, 0.7509, 0.7599], ["O", 0.1894, 0.3615, 0.9429], ["O", 0.7595, 0.808, 0.499], ["O", 0.3566, 0.4668, 0.8061], ["O", 0.8042, 0.3499, 0.5608], ["Ta", 0.09, 0.9868, 0.8466], ["O", 0.1066, 0.8286, 0.958], ["O", 0.382, 0.8111, 0.6631], ["O", 0.7561, 0.4052, 0.8665], ["O", 0.8693, 0.7691, 0.5689], ["O", 0.4933, 0.5686, 0.8509], ["O", 0.9737, 0.067, 0.7674], ["O", 0.8862, 0.2643, 0.6949], ["Ta", 0.6388, 0.1513, 0.92], ["O", 0.9583, 0.4787, 0.5908], ["O", 0.2822, 0.0574, 0.9457], ["O", 0.4508, 0.5652, 0.5053], ["O", 0.3346, 0.3858, 0.4886], ["Ta", 0.8609, 0.3252, 0.9494], ["O", 0.5286, 0.7185, 0.9432], ["Ta", 0.4213, 0.9432, 0.6631], ["O", 0.214, 0.0337, 0.8184], ["O", 0.8172, 0.2152, 0.8338], ["O", 0.9831, 0.3252, 0.8178], ["Ta", 0.229, 0.4531, 0.8382], ["O", 0.9055, 0.5287, 0.8143], ["O", 0.1943, 0.3628, 0.6474], ["O", 0.1145, 0.4162, 0.8724], ["O", 0.8275, 0.1701, 0.7601], ["O", 0.8244, 0.665, 0.9321], ["O", 0.5951, 0.8275, 0.7514], ["Ta", 0.4924, 0.5015, 0.8024], ["O", 0.6607, 0.0386, 0.4909], ["O", 0.1195, 0.6809, 0.7629], ["O", 0.9777, 0.4543, 0.7549], ["O", 0.6753, 0.6277, 0.9865], ["O", 0.7968, 0.3821, 0.7996], ["O", 0.8131, 0.8405, 0.8646], ["Ta", 0.0715, 0.3321, 0.9116], ["O", 0.2907, 0.2504, 0.7003], ["O", 0.2456, 0.5912, 0.4658], ["O", 0.1832, 0.7087, 0.9027], ["Ta", 0.5324, 0.5008, 0.698], ["Ta", 0.275, 0.7459, 0.561], ["O", 0.9153, 0.8708, 0.9815], ["Ta", 0.3224, 0.434, 0.9368], ["Ta", 0.2629, 0.7296, 0.8617], ["O", 0.3643, 0.2756, 0.9379], ["O", 0.6297, 0.4243, 0.6733], ["O", 0.5153, 0.4695, 0.7495], ["Ta", 0.0024, 0.7386, 0.5482], ["O", 0.7198, 0.8393, 0.9449], ["Ta", 0.3069, 0.9287, 0.8085], ["Ta", 0.089, 0.3755, 0.7727], ["O", 0.445, 0.5182, 0.9254], ["O", 0.8181, 0.9711, 0.8057], ["O", 0.2933, 0.682, 0.6158], ["O", 0.0581, 0.0382, 0.9751], ["O", 0.8919, 0.8524, 0.7567], ["Ta", 0.853, 0.9854, 0.7542], ["O", 0.6202, 0.633, 0.4727], ["O", 0.2154, 0.1794, 0.6302], ["Ta", 0.9573, 0.1621, 0.7178], ["Ta", 0.2842, 0.5146, 0.5051], ["O", 0.0793, 0.9668, 0.8978], ["Ta", 0.6754, 0.1637, 0.7458], ["O", 0.9324, 0.4299, 0.5097], ["O", 0.9612, 0.7192, 0.8156], ["O", 0.7424, 0.756, 0.7956], ["O", 0.6803, 0.2387, 0.7032], ["O", 0.4559, 0.979, 0.5282], ["O", 0.6986, 0.0379, 0.8726], ["Ta", 0.2455, 0.1919, 0.9413], ["O", 0.7831, 0.9645, 0.5494], ["O", 0.2348, 0.6041, 0.8406], ["Ta", 0.8875, 0.3538, 0.6048], ["O", 0.1536, 0.6574, 0.0064], ["O", 0.0042, 0.3068, 0.5614], ["O", 0.2556, 0.5486, 0.6784], ["O", 0.2678, 0.7826, 0.511], ["O", 0.324, 0.872, 0.5821], ["Ta", 0.5477, 0.966, 0.7559], ["Ta", 0.4674, 0.8958, 0.5681], ["O", 0.7833, 0.4268, 0.7209], ["Ta", 0.8888, 0.4154, 0.8487], ["O", 0.4095, 0.419, 0.6892], ["O", 0.0863, 0.0351, 0.5084], ["O", 0.5772, 0.3997, 0.8215], ["O", 0.1395, 0.1725, 0.5685], ["O", 0.0226, 0.245, 0.7595], ["Ta", 0.7914, 0.0594, 0.5099], ["Ta", 0.9317, 0.1878, 0.805], ["O", 0.3139, 0.7619, 0.9682], ["O", 0.6524, 0.6943, 0.5458], ["O", 0.8673, 0.986, 0.477], ["O", 0.3218, 0.7658, 0.8043], ["O", 0.7077, 0.5656, 0.7771], ["Ta", 0.55, 0.9796, 0.8599], ["O", 0.5196, 0.077, 0.8962], ["O", 0.8961, 0.622, 0.7505], ["Ta", 0.6336, 0.6892, 0.7624], ["O", 0.1461, 0.2052, 0.9027], ["Ta", 0.1255, 0.2852, 0.6032], ["Ta", 0.7525, 0.9288, 0.9007], ["O", 0.7817, 0.2684, 0.63], ["O", 0.2827, 0.6004, 0.548], ["O", 0.8831, 0.9677, 0.9195]]}, "definitions": "The barrier for holes is the channel's valence edge less the insulator's, and that for electrons is the insulator's conduction edge less the channel's. By our own rule, the glass's valence edge passes over one filled level for every 20 anions, which in oxides usually puts it 0.2 to 0.7 eV under the highest, and with nitrogen can put it further. Its conduction edge passes over up to as many empty levels that are spread over fewer than ten atoms.", "notes_on_the_results": {"caveats": ["The channel has next to no gap in this calculation, and any that the real one has would lower the barrier for electrons."]}, "run_times": ["r²SCAN and HSE06 on the channel's crystal in our DFT code (8 atoms): 59 s on 16 vCPUs (AMD EPYC).", "melt, quench and vibrations of the glass with PET-MAD, 6 runs (98 atoms): 900 to 1,981 s each on 4 vCPUs (AMD EPYC, Intel Xeon).", "r²SCAN relaxation of the glass in our DFT code, 6 runs (98 atoms): 135 to 507 s each on 16 vCPUs (AMD EPYC, Intel Xeon).", "levels of the glass in our DFT code, once with HSE06 and twice with dielectric-dependent PBE0, 6 runs (98 atoms): 205 to 414 s each on 16 vCPUs (AMD EPYC).", "melt and quench of the insulator on the channel with PET-MAD, 10 runs (268 atoms): 643 to 1,866 s each on 16 vCPUs (AMD EPYC, Intel Xeon).", "r²SCAN relaxation of the stack in our DFT code, 10 runs (268 atoms): 347 to 1,043 s each on 16 vCPUs (AMD EPYC, Intel Xeon)."]}